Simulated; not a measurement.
{"formula": "FeSnWO6", "space_group": "C2/c", "property": "magnetic ordering temperature, exchange couplings and magnons", "method": {"name": "r²SCAN+U (U = 2.5 eV on Fe and 3 eV on W) fit to collinear orders' energies, with a classical Monte Carlo", "program": "The DFT code and UppASD 6.0.2", "known_error": "On oxides and fluorides with a U it was mostly too low, and came within a quarter of the measured ordering temperature for 7 of 9 in our first test but only 1 of 11 in a second, where it gave 0.1 to 2 times the measured one, and it was far too high for a ferromagnetic iodide."}, "notes": ["These values belong to the calculated collinear order, which may well not be the real one, and another order would have others.", "The couplings are from the energies of collinear orders, with the relaxed crystal held. 15 runs were made, in cells of up to 72 atoms. The k-meshes have 12 to 24 points.", "The Curie–Weiss temperature is much rougher than an ordering temperature, and can have the wrong sign where couplings compete.", "A coupling's neighbours are the number of such pairs that an atom of its first site has, on average.", "With the same couplings, quantum spins S would have mean-field and Curie–Weiss temperatures (S + 1)/S times as large as these classical ones.", "With a U the couplings and magnons may still be too strong. Classical spins order too low, which can hide that in the temperature.", "The values leave out spin–orbit coupling.", "The remaining notes are on the crystal's structure and ground state.", "In our tests on oxides, the gap in r²SCAN with a U missed measured ones by 0.5 eV on average, and was about as often too wide as too narrow.", "r²SCAN+U can choose the wrong magnetic order, or give one to a crystal that really has none.", "With a U, an order of the d orbitals can distort a crystal far more than it really does."], "caution": "Some of these results are doubtful; see the notes after them.", "structure": {"cell": {"a": 5.09, "b": 8.788, "c": 9.071, "beta": 91.11}, "sites": [["Fe", "4e", 0, 0.3461, 0.25], ["Sn", "4a", 0, 0, 0], ["W", "4e", 0, 0.6638, 0.25], ["O", "8f", 0.1512, 0.1718, 0.6342], ["O", "8f", 0.1669, 0.4813, 0.6249], ["O", "8f", 0.19, 0.1614, 0.1294]], "relaxed_in": "r²SCAN+U (U = 2.5 eV on Fe and 3 eV on W)", "starting_structure": "a calculated one from the Alexandria database"}, "values": {"neel_temperature_K": null, "mean_field_temperature_K": null, "curie_weiss_temperature_K": -4.6, "model_keeps_the_order": null, "magnon_bandwidth_meV": null, "mean_spins_with_what_they_induce_μB": {"Fe": 4.0}, "chief_couplings": [{"pair": "Fe–Fe", "distance_Å": 5.08, "neighbours": 4, "spins": "opposed", "J_meV": -0.37}, {"pair": "Fe–Fe", "distance_Å": 5.08, "neighbours": 2, "spins": "parallel", "J_meV": 0.03}, {"pair": "Fe–Fe", "distance_Å": 5.28, "neighbours": 2, "spins": "parallel", "J_meV": 0.11}, {"pair": "Fe–Fe", "distance_Å": 5.43, "neighbours": 2, "spins": "opposed", "J_meV": -0.25}, {"pair": "Fe–Fe", "distance_Å": 5.51, "neighbours": 2, "spins": "opposed", "J_meV": 0.24}, {"pair": "Fe–Fe", "distance_Å": 7.27, "neighbours": 2, "spins": "parallel", "J_meV": 0.01}]}, "ground_state": {"method": "r²SCAN+U", "program": "dft", "energy_above_hull_meV_per_atom": 100, "magnetic_order": "antiferromagnetic"}, "notes_on_the_results": {"notes": ["They are fitted to E = −Σ J e·e over pairs of unit vectors, so a positive J favours parallel spins. There are 7 couplings, out to 7.6 Å, which take in those of longer bonds. Of the couplings, 1 is too small to tell from none, and taken as none. The fit has no separate term for one bond within that reach, at 7.40 Å, so its coupling is either missing or taken in by others. The fit misses the energies by 0.02 meV per spin, where those energies span 1.7 meV per spin.", "All of one atom's couplings add up to: Fe +1.81 meV. In such a sum each counts as positive where it favours this order. In the model, parallel spins lie 1.5 meV per spin above this order, with the structure held.", "Cooled in UppASD, the model ends in a spiral or canted state, 0.04 meV per spin below this order. That gain is 4.2% of the cooled state's energy. In that state the Fe–Fe pairs at 5.08 Å that are opposed in this order have a mean cosine of −0.90, and the Fe–Fe pairs at 5.51 Å that are opposed in this order have a mean cosine of −0.08. The gain is under twice what the fit misses its own energies by, so it doesn't show which state is really lower.", "In a classical Monte Carlo (UppASD) the cooled state orders at 4.4 K, against 7.3 K in mean field. Since that state isn't the collinear order that was calculated, neither of its temperatures is given as a value.", "The remaining notes are on the crystal's structure and ground state.", "The crystal's relaxation began in space group P-31c with 18 atoms in the primitive cell, and didn't keep that symmetry."]}, "run_times": {"this_property": ["r²SCAN+U single point, 15 runs (spin-polarised): from 16 s (36 atoms, 24 k-points) to 48 s (72 atoms, 16 k-points) on 16 vCPUs (AMD EPYC), summing to 7.6 min.", "UppASD, classical Heisenberg Monte Carlo temperature scan with the model's ground state (4 spins and 28 couplings per cell, supercells of some thousands of spins): 27 s on 16 vCPUs (AMD EPYC).", "Together these used 2.1 vCPU-hours."]}}